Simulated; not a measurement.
{"formula": "SnO2", "space_group": "P4_2/mnm", "property": "point defect", "of": {"defect": "Sb on Sn's site"}, "method": {"name": "HSE06 supercell at one k-point, with the atoms held where r²SCAN left them after a search in PBEsol, and corrected for its size", "program": "VASP 6.6.1, with our DFT code for the band gap and the permittivities, and pydefect 0.10.1 for the correction", "known_error": "Twenty donors' levels were 0.13 eV from measured ones on average, but the eight deeper than 0.1 eV were 0.3 off and the worst 1.2."}, "notes": ["Charges from +1 to −1 were calculated, in a supercell of 72 atoms whose images lie 9.5 Å apart. There, at one mean-value k-point, away from Γ, VASP relaxed eight defect structures with PBEsol, and then, with r²SCAN, the best at each charge that the defect held. A relaxation stops, often at its first step in the second functional, once it is predicted to gain under 4 meV more in the first or 8 meV in the second, and that gain is counted. One that runs out of steps may have up to 50 meV left. The size correction (after Kumagai and Oba) uses a static permittivity of 9.6 to 11.9 by axis.", "Only the nearest neighbours are listed, so longer bonds may be left out.", "The remaining notes are on the crystal's structure and ground state.", "The gap of an oxide of Zn, Cd, In or tetravalent Sn in r²SCAN is often half the real one."], "caution": "Some of these results are doubtful; see the notes after them.", "structure": {"cell": {"a": 4.76, "c": 3.201}, "sites": [["Sn", "2a", 0, 0, 0], ["O", "4f", 0.3059, 0.3059, 0]], "relaxed_in": "r²SCAN", "starting_structure": "a calculated one from the Materials Project"}, "values": {"host_band_gap_eV": 2.84, "stable_charges": [1, 0], "further_charges_may_be_stable": true, "transition_levels": [{"charges": "+1/0", "above_valence_band_eV": 2.82, "below_conduction_band_eV": 0.03, "kind": "shallow donor"}]}, "measured": ["Measured on SnO2 (rutile, P42/mnm): defect level below the conduction band 0.034 eV (for Sb, donor, donor density 9.2e15 cm-3).", "Measured on SnO2 (P42/mnm): defect level below the conduction band 35 meV (for Sb, donor).", "Measured on SnO2 (P42/mnm): defect level below the conduction band 0.035 eV (for Sb, donor).", "Measured on SnO2 (rutile, P42/mnm): defect level below the conduction band 0.0275 eV (for Sb, donor, donor density 9.4e16 cm-3)."], "ground_state": {"method": "r²SCAN", "program": "our DFT code", "energy_above_hull_meV_per_atom": 0, "magnetic_order": "none"}, "notes_on_the_results": {"notes": ["VASP then ran HSE06 on two of the defect's structures and on the perfect cell, with the atoms held. Those are the states that were stable in r²SCAN or might become so, and the hybrid hasn't tested any other charge. The valence-band top is the perfect cell's highest level, moved by r²SCAN's step from its k-point to the true top, and the gap of 2.8 eV is HSE06's by our DFT code. These values leave out spin–orbit coupling, which hardly changes the ground state's gap.", "As the Fermi level rises through the gap, the defect's charge goes from +1 to 0. (+1/0) is shallow: no deeper state of its electron was found, and a hydrogen-like model with a calculated band mass of 0.22 free-electron masses binds it by roughly 0.025 eV. No negative state was found to be stable in the gap.", "Counting from the valence-band top, the study from r²SCAN's energies, in the same gap, has (+1/0) shallow, about 0.025 eV from the conduction-band bottom by a hydrogen-like model.", "At a charge of +1, it has 6 O at 2.00 Å, where Sn had 6 O at 2.06 Å.", "In HSE06 some of the charge is in a band at a charge of 0, so that state is left out.", "At a charge of −1 the extra electrons spread widely from each of the search's usual starting structures that settled in PBEsol, whose conduction band lies too low. So four distorted starting structures were relaxed again at a k-point where that band lies 1.65 eV higher. None gave a settled structure with those electrons localised in the gap. A DX centre isn't ruled out.", "These further numbers aren't settled. A state at a charge of 0 isn't counted, since some of the charge is in a band. If it is counted, then by HSE06's own states, at +1 and 0, (+1/0) lies 0.57 eV inside the conduction band. The energy of so spread an electron depends on the cell. At its one k-point, the perfect crystal's lowest empty level lies 1.02 eV above the conduction-band bottom, and the electron gains up to 0.15 eV by exchange with itself.", "A shallow level's depth isn't the hybrid's own, since the model takes its mass and permittivity from the study in r²SCAN. HSE06 often makes so wide a gap too narrow, by a few tenths of an eV or, in the widest, by over 2 eV, so levels may lie further from one edge or both than is given, and one just inside the true gap may be missed.", "The remaining notes are on the crystal's structure and ground state.", "The crystal's relaxation began in space group Pnnm with 6 atoms in the primitive cell, and ended within 0.03 Å of the higher symmetry of space group P4_2/mnm."]}, "run_times": {"this_property": ["Our DFT code, r²SCAN single point (6 atoms, 175 k-points): 5 s on 4 vCPUs (AMD EPYC).", "Our DFT code, HSE06 single point (6 atoms, 175 k-points): 10 s on 16 vCPUs (AMD EPYC).", "Our DFT code, r²SCAN single point with band energies (6 atoms, 250 k-points, bands at 4 k-points): 5 s on 4 vCPUs (AMD EPYC).", "Our DFT code, r²SCAN DFPT Γ-point phonons, permittivity and Born charges with their ground state (6 atoms, 192 k-points, further k-points of its own for the field's response): 42 s on 4 vCPUs (AMD EPYC).", "pydefect, finite-size charge corrections, 8 runs: 2 to 3 s each on 4 vCPUs, summing to 17 s.", "Its runs, timed or not, include those on the perfect crystal, and the semilocal search for the defect's structures."]}}